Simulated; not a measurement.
{"material": "amorphous Al₀.₉Ga₀.₁O₁.₅ on Si", "family": "amorphous insulators on silicon, germanium and other cubic channels", "design": {"channel": "Si", "host": "Al", "guest": "Ga", "share": 0.1, "nitrogen": 0}, "what": "one cell of amorphous Al₀.₉Ga₀.₁O₁.₅", "formula": "Al45Ga5O75", "method": "Quenched from the melt with the learned potential PET-MAD, which also gave the vibrations, and relaxed with its cell in r²SCAN (our DFT code). The gap with vibrations is from one snapshot, so its difference from the gap at rest is noisy. A gap is at Γ. It passes over one filled level for every 20 anions, and up to as many empty ones that are spread over fewer than ten atoms. Our DFT code is version 0.2.0, and VASP is version 6.6.1, in our patched build r10. PET-MAD gives forces in two ways, as the gradient of its energy and by a quicker direct prediction, which needn't agree with it. This cell was quenched with the gradient, and the glasses in the method's own check against measurements with the direct forces. The optical permittivity is from r²SCAN in VASP.", "check_against_measurements": {"summary": "This method failed its check, against internal photoemission from one group on 12 channels and photoemission from seven groups on silicon. Between channels, a change in the insulator's conduction edge over the channel's valence edge was 0.68 eV off (root mean square), where 0.5 was allowed and predicting no change gives 0.70. A change of insulator was 0.69 eV off for electrons, against 0.64, and 0.87 for holes, against 0.92. Without silica, both were about twice as far off as predicting no change. Against internal photoemission, the conduction edges of insulators other than silica lay 0.5 eV too low on silicon, on average, and 0.5 eV too high on germanium. Barriers for holes were 0.7 eV too high on average, and Al₂O₃'s and HfO₂'s on silicon 0.9 to 2.3 eV too high. Nine of the alloy channels weren't compared, SiGe among them. The channel's gap, which the barrier for electrons subtracts, is unchecked, as are the density, the permittivity and the bonds.", "properties": {}}, "caveats": ["By our own rule, a cell is partly crystallised if its cations' strongest Bragg peak is over half a perfect crystal's. Glassy ones have 0.15 to 0.4 of it, and some lie between.", "The hybrid's gaps of these glasses can miss those of real films by about 2 eV either way. Silica's is 9.9 eV against a measured 8.9 (Afanas'ev and Stesmans, 2000)."], "quench_ps": 13.8, "partly_crystallised": false, "density_g_cm3": 3.148, "optical_permittivity_zz": 2.76, "gap_ev": {"r2scan": 3.785, "hse06": 4.892, "dielectric_dependent_pbe0": 6.762, "dielectric_dependent_pbe0_with_vibrations": 6.644}, "cations": {"Al": {"anions_around": 4.511, "median_bond_angstrom": 1.805}, "Ga": {"anions_around": 4.2, "median_bond_angstrom": 1.902}}, "largest_force_left_ev_angstrom": 0.037, "structure_from_learned_potential": {"lattice_angstrom": [[11.362, 0.0, 0.0], [0.0, 11.362, 0.0], [0.0, 0.0, 11.362]], "sites_fractional": [["O", 0.0744, 0.6407, 0.0147], ["O", 0.9014, 0.4297, 0.406], ["O", 0.1582, 0.3589, 0.633], ["O", 0.1995, 0.7798, 0.6325], ["Al", 0.0084, 0.2706, 0.8738], ["Al", 0.7155, 0.7688, 0.5528], ["Al", 0.8757, 0.6448, 0.6974], ["Al", 0.1164, 0.7011, 0.3078], ["O", 0.5626, 0.153, 0.5648], ["O", 0.0035, 0.7189, 0.7718], ["Al", 0.312, 0.8002, 0.1707], ["Al", 0.6447, 0.044, 0.6366], ["Ga", 0.22, 0.1473, 0.3525], ["O", 0.6097, 0.3326, 0.7441], ["O", 0.5785, 0.7491, 0.6314], ["O", 0.0603, 0.1371, 0.8094], ["O", 0.6794, 0.5871, 0.9964], ["Al", 0.5662, 0.3241, 0.5916], ["Al", 0.7723, 0.3608, 0.7302], ["Al", 0.5441, 0.1303, 0.0754], ["O", 0.3862, 0.6769, 0.5618], ["Al", 0.6546, 0.2891, 0.2496], ["Al", 0.0649, 0.1937, 0.1021], ["Al", 0.1958, 0.3998, 0.9163], ["O", 0.2265, 0.9252, 0.1629], ["Al", 0.8013, 0.5225, 0.9181], ["Al", 0.3045, 0.8616, 0.8898], ["Al", 0.3924, 0.127, 0.552], ["O", 0.5132, 0.4243, 0.9679], ["O", 0.0034, 0.072, 0.1912], ["O", 0.6855, 0.08, 0.0844], ["O", 0.7471, 0.361, 0.9146], ["O", 0.1314, 0.2917, 0.9973], ["Al", 0.067, 0.9352, 0.1376], ["O", 0.7041, 0.3649, 0.1273], ["Ga", 0.488, 0.0721, 0.2884], ["O", 0.677, 0.9309, 0.5367], ["O", 0.9568, 0.2981, 0.1861], ["Al", 0.9188, 0.5711, 0.4791], ["Ga", 0.4415, 0.0796, 0.8267], ["O", 0.8574, 0.6813, 0.1605], ["O", 0.5713, 0.6714, 0.4025], ["O", 0.798, 0.6304, 0.5539], ["Al", 0.2139, 0.8816, 0.5086], ["Al", 0.4629, 0.8594, 0.6534], ["Al", 0.0151, 0.3846, 0.2992], ["Al", 0.5381, 0.5135, 0.3878], ["O", 0.3866, 0.5339, 0.3686], ["Al", 0.5677, 0.7089, 0.2513], ["O", 0.0073, 0.8798, 0.9997], ["O", 0.1463, 0.008, 0.4054], ["O", 0.9001, 0.4698, 0.0299], ["O", 0.9802, 0.6741, 0.3846], ["O", 0.2152, 0.5727, 0.7561], ["O", 0.5376, 0.9785, 0.7351], ["O", 0.049, 0.9036, 0.5677], ["O", 0.0337, 0.8215, 0.2414], ["O", 0.2309, 0.7624, 0.4], ["Al", 0.2781, 0.0549, 0.0894], ["O", 0.7712, 0.0563, 0.7277], ["Al", 0.3749, 0.6816, 0.4024], ["Al", 0.3009, 0.68, 0.6935], ["Al", 0.0765, 0.8402, 0.7063], ["O", 0.6453, 0.7881, 0.1409], ["O", 0.3651, 0.9441, 0.5563], ["O", 0.8207, 0.9286, 0.2192], ["O", 0.224, 0.6727, 0.1944], ["Al", 0.0657, 0.0003, 0.8932], ["O", 0.5627, 0.4834, 0.5481], ["O", 0.8708, 0.0231, 0.4135], ["O", 0.7938, 0.7861, 0.7004], ["O", 0.64, 0.3879, 0.3658], ["O", 0.2358, 0.1723, 0.5367], ["O", 0.6178, 0.9863, 0.3013], ["Al", 0.7519, 0.7211, 0.0378], ["O", 0.3112, 0.7619, 0.0117], ["O", 0.3499, 0.0027, 0.9369], ["O", 0.4485, 0.574, 0.7601], ["Al", 0.4008, 0.4833, 0.8701], ["Al", 0.8877, 0.7771, 0.2859], ["O", 0.3162, 0.3588, 0.8209], ["O", 0.4125, 0.3077, 0.5757], ["Al", 0.5987, 0.3162, 0.8934], ["O", 0.859, 0.6736, 0.9305], ["O", 0.5271, 0.1813, 0.9296], ["O", 0.7475, 0.8712, 0.9652], ["O", 0.9936, 0.5515, 0.6136], ["Ga", 0.8649, 0.0904, 0.2627], ["Al", 0.7067, 0.9332, 0.1131], ["Al", 0.9691, 0.576, 0.1166], ["O", 0.7768, 0.7942, 0.3969], ["Al", 0.9965, 0.7421, 0.9258], ["Al", 0.848, 0.3265, 0.0613], ["Al", 0.7336, 0.9421, 0.3918], ["Al", 0.6056, 0.4856, 0.0828], ["O", 0.8937, 0.268, 0.7563], ["O", 0.9553, 0.9545, 0.7824], ["O", 0.8101, 0.5143, 0.7633], ["Al", 0.5141, 0.6064, 0.6242], ["Al", 0.1052, 0.2495, 0.5388], ["O", 0.1629, 0.8904, 0.8338], ["O", 0.7743, 0.2182, 0.3212], ["Al", 0.9265, 0.1163, 0.7189], ["O", 0.2183, 0.1695, 0.1899], ["O", 0.354, 0.1447, 0.7146], ["O", 0.0623, 0.4177, 0.8359], ["O", 0.7398, 0.324, 0.5763], ["O", 0.0532, 0.5204, 0.2335], ["Al", 0.7767, 0.339, 0.4316], ["Al", 0.2246, 0.6338, 0.0457], ["O", 0.427, 0.7756, 0.2671], ["O", 0.3812, 0.12, 0.3895], ["O", 0.5641, 0.5571, 0.209], ["Al", 0.0093, 0.02, 0.4814], ["O", 0.2869, 0.5108, 0.9813], ["O", 0.3798, 0.7987, 0.7728], ["Al", 0.3, 0.2913, 0.677], ["Al", 0.102, 0.4884, 0.702], ["Ga", 0.7976, 0.9057, 0.8091], ["O", 0.1323, 0.0608, 0.0209], ["O", 0.4316, 0.0383, 0.135], ["O", 0.531, 0.2177, 0.2053], ["O", 0.9909, 0.1468, 0.5736], ["O", 0.099, 0.2828, 0.386], ["O", 0.9258, 0.2106, 0.9936]]}, "structure_after_r2scan": {"lattice_angstrom": [[11.5, 0.159, -0.164], [0.159, 11.066, 0.003], [-0.164, 0.003, 11.457]], "sites_fractional": [["O", 0.0758, 0.6367, 0.0168], ["O", 0.9012, 0.4333, 0.407], ["O", 0.1579, 0.3628, 0.635], ["O", 0.2002, 0.7729, 0.6334], ["Al", 0.0084, 0.2722, 0.8762], ["Al", 0.6882, 0.751, 0.5165], ["Al", 0.8669, 0.6502, 0.6964], ["Al", 0.1113, 0.6905, 0.3025], ["O", 0.5588, 0.1476, 0.5625], ["O", 0.0026, 0.7154, 0.7728], ["Al", 0.3156, 0.7947, 0.1743], ["Al", 0.6446, 0.0351, 0.6347], ["Ga", 0.2162, 0.1466, 0.356], ["O", 0.6129, 0.3288, 0.7417], ["O", 0.5722, 0.741, 0.6242], ["O", 0.0643, 0.138, 0.8096], ["O", 0.679, 0.5936, 0.992], ["Al", 0.5635, 0.3168, 0.5915], ["Al", 0.7703, 0.3596, 0.7271], ["Al", 0.5371, 0.1436, 0.0782], ["O", 0.3803, 0.6629, 0.558], ["Al", 0.6624, 0.29, 0.2455], ["Al", 0.0656, 0.1958, 0.1049], ["Al", 0.1963, 0.3953, 0.9167], ["O", 0.2305, 0.9242, 0.1682], ["Al", 0.7992, 0.5256, 0.9153], ["Al", 0.3075, 0.8569, 0.8908], ["Al", 0.3901, 0.121, 0.5533], ["O", 0.5157, 0.4282, 0.964], ["O", 0.009, 0.0712, 0.1932], ["O", 0.6805, 0.0965, 0.0894], ["O", 0.7467, 0.3612, 0.9143], ["O", 0.1303, 0.2932, 0.0009], ["Al", 0.0722, 0.9334, 0.1354], ["O", 0.707, 0.3677, 0.1246], ["Ga", 0.4871, 0.0874, 0.2911], ["O", 0.6727, 0.922, 0.5299], ["O", 0.9575, 0.3027, 0.1853], ["Al", 0.9183, 0.5784, 0.4795], ["Ga", 0.4439, 0.0749, 0.8298], ["O", 0.8546, 0.6817, 0.159], ["O", 0.5959, 0.6711, 0.403], ["O", 0.7961, 0.6355, 0.55], ["Al", 0.2101, 0.8769, 0.5116], ["Al", 0.463, 0.8562, 0.6571], ["Al", 0.0113, 0.3881, 0.3013], ["Al", 0.549, 0.5144, 0.3851], ["O", 0.4005, 0.5313, 0.3617], ["Al", 0.5742, 0.7177, 0.253], ["O", 0.0121, 0.8803, 0.9972], ["O", 0.1432, 0.0057, 0.4106], ["O", 0.901, 0.4688, 0.0261], ["O", 0.979, 0.6813, 0.3866], ["O", 0.2174, 0.5717, 0.7634], ["O", 0.5415, 0.974, 0.7352], ["O", 0.049, 0.9042, 0.5745], ["O", 0.0335, 0.8154, 0.2317], ["O", 0.2219, 0.7544, 0.4009], ["Al", 0.2774, 0.0574, 0.0951], ["O", 0.7707, 0.0588, 0.7217], ["Al", 0.3608, 0.6744, 0.4009], ["Al", 0.3052, 0.6714, 0.6941], ["Al", 0.0797, 0.8339, 0.7087], ["O", 0.6427, 0.7988, 0.1393], ["O", 0.3625, 0.9388, 0.5578], ["O", 0.8239, 0.9344, 0.2127], ["O", 0.2289, 0.667, 0.1972], ["Al", 0.0686, 0.9997, 0.8941], ["O", 0.5655, 0.4774, 0.5448], ["O", 0.8734, 0.019, 0.4134], ["O", 0.783, 0.784, 0.7166], ["O", 0.6507, 0.3919, 0.3611], ["O", 0.2354, 0.1727, 0.5394], ["O", 0.6202, 0.0016, 0.3028], ["Al", 0.7508, 0.7279, 0.0368], ["O", 0.3125, 0.7571, 0.0156], ["O", 0.3543, 0.9991, 0.9384], ["O", 0.4429, 0.5654, 0.7561], ["Al", 0.3945, 0.48, 0.8699], ["Al", 0.8879, 0.782, 0.2796], ["O", 0.3144, 0.3505, 0.8242], ["O", 0.4102, 0.3099, 0.5826], ["Al", 0.6014, 0.3166, 0.8903], ["O", 0.8605, 0.6763, 0.9352], ["O", 0.5244, 0.1845, 0.9287], ["O", 0.7469, 0.8816, 0.9684], ["O", 0.9899, 0.5542, 0.6149], ["Ga", 0.873, 0.089, 0.2625], ["Al", 0.7067, 0.9444, 0.1109], ["Al", 0.9673, 0.5779, 0.1123], ["O", 0.7714, 0.7955, 0.3788], ["Al", 0.996, 0.7401, 0.9247], ["Al", 0.8466, 0.3256, 0.058], ["Al", 0.7339, 0.9484, 0.3928], ["Al", 0.6073, 0.4927, 0.0787], ["O", 0.8931, 0.2686, 0.7601], ["O", 0.9548, 0.957, 0.7855], ["O", 0.8057, 0.5159, 0.7616], ["Al", 0.5098, 0.5963, 0.6245], ["Al", 0.1041, 0.2522, 0.5413], ["O", 0.1654, 0.8861, 0.8346], ["O", 0.7834, 0.219, 0.32], ["Al", 0.928, 0.1157, 0.719], ["O", 0.2144, 0.1724, 0.1948], ["O", 0.3567, 0.1378, 0.7136], ["O", 0.0632, 0.419, 0.8353], ["O", 0.7411, 0.3173, 0.5749], ["O", 0.0522, 0.5281, 0.2373], ["Al", 0.7815, 0.3387, 0.4339], ["Al", 0.225, 0.6292, 0.0491], ["O", 0.428, 0.7737, 0.2774], ["O", 0.3774, 0.1192, 0.3917], ["O", 0.5688, 0.5655, 0.2047], ["Al", 0.009, 0.0206, 0.4848], ["O", 0.2881, 0.5046, 0.9836], ["O", 0.3819, 0.7948, 0.7733], ["Al", 0.2986, 0.2882, 0.6775], ["Al", 0.1002, 0.4941, 0.7062], ["Ga", 0.7985, 0.9092, 0.8124], ["O", 0.1349, 0.0592, 0.0232], ["O", 0.4295, 0.0511, 0.1379], ["O", 0.5288, 0.2339, 0.2083], ["O", 0.9906, 0.1514, 0.5745], ["O", 0.0958, 0.2834, 0.3887], ["O", 0.9298, 0.2083, 0.994]]}, "run_times": ["r²SCAN and HSE06 on the channel's crystal in our DFT code (8 atoms): 26 s on 16 vCPUs (Intel Xeon).", "melt and quench of the insulator on the channel with PET-MAD, 10 runs (239 atoms): 1,036 to 1,414 s each on 16 vCPUs (AMD EPYC).", "r²SCAN relaxation of the stack in our DFT code, 10 runs (239 atoms): 105 to 224 s each on 16 vCPUs (Intel Xeon).", "melt, quench and vibrations of the glass with PET-MAD, on its energy's gradient, 6 runs (125 atoms): 6,760 to 6,919 s each on 4 vCPUs (AMD EPYC).", "r²SCAN relaxation of the glass in our DFT code, 6 runs (125 atoms): 109 to 301 s each on 16 vCPUs (AMD EPYC).", "levels of the glass in our DFT code, once with HSE06 and twice with dielectric-dependent PBE0, 6 runs (125 atoms): 171 to 451 s each on 16 vCPUs (AMD EPYC, Intel Xeon)."]}